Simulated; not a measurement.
{"formula": "Al2Am2SiO7", "space_group": "P2_1", "property": "magnetic ground state among collinear orders", "method": {"name": "r²SCAN", "program": "dft", "known_error": "On compounds of Ce, Yb and the actinides in our tests, it told rightly whether a magnet has a net moment or is an antiferromagnet in 29 of 41, and gave moments to 30 of 43 that have no magnetic order."}, "notes": ["The moments are spins alone, and a site's is that within a sphere whose radius is about 0.4 of its atom's shortest bond.", "A label such as Am1 counts that element's sites, in the structure's order.", "The values with spin–orbit coupling rest on a further run, with no atom moved and the spins started along c. All the others leave it out.", "The polarisation is averaged over about 0.1 eV.", "Nearly all the compounds of Am from which the hull is built are copies of like elements' compounds, so a missing competing phase is likelier than usual.", "A partly filled 5f shell has several states in r²SCAN, and a calculation can end in one that is up to 0.1 eV per atom above the lowest, with another gap and another ranking of the magnetic orders. In our tests against measurement, r²SCAN bound trivalent americium too weakly, by about 0.8 eV for each Am atom, and tetravalent by 0.4. So it can make americium divalent where it really isn't.", "The moments on americium are the spins alone, without the orbital moment. In trivalent americium, the usual kind, the orbital moment cancels the spin, so americium may really have no moment.", "r²SCAN can give a metal moments that are too large, or that the real one lacks, and can choose the wrong order."], "caution": "Some of these results are doubtful; see the notes after them.", "values": {"magnetic_order": "ferromagnetic", "kind_of_order_is_decided_in_this_method": false, "net_moment_μB_per_formula_unit": 14.0, "magnetisation_T": 1.0, "site_moments_μB": {"Am1": 6.19, "Am2": 6.28, "O7": -0.03}, "spin_polarisation_at_fermi_level_percent": 95, "with_spin_orbit": {"sizes_of_spin_moments_μB": {"Am": {"from": 5.99, "to": 6.1}}, "net_spin_moment_μB_per_formula_unit": 13.71}, "without_it_on_the_same_k_points": {"sizes_of_spin_moments_μB": {"Am": 6.24}, "net_spin_moment_μB_per_formula_unit": 14.0}, "list_of_orders": [{"order": "parallel spins", "energy_meV_per_magnetic_atom": 0}, {"order": "spins opposed in none of the Am1–Am2 pairs at 3.55 Å, none at 4.05 Å, none of the Am2–Am2 pairs at 4.22 Å and all of the Am1–Am1 pairs at 5.30 Å", "energy_meV_per_magnetic_atom": 1.8}, {"order": "spins opposed in none of the Am1–Am2 pairs at 3.55 Å, none at 4.05 Å, all of the Am2–Am2 pairs at 4.22 Å and none of the Am1–Am1 pairs at 5.30 Å", "energy_meV_per_magnetic_atom": 1.9}, {"order": "spins opposed in all of the Am1–Am2 pairs at 3.55 Å, none at 4.05 Å, all of the Am2–Am2 pairs at 4.22 Å and all of the Am1–Am1 pairs at 5.30 Å", "energy_meV_per_magnetic_atom": 6.2}]}, "structure": {"cell": {"a": 5.304, "b": 7.843, "c": 7.851, "beta": 90.22}, "sites": [["Al", "2a", 0.0007, 0, 0.2468], ["Al", "2a", 0.0319, 0.8571, 0.6063], ["Am", "2a", 0.4814, 0.6581, 0.4186], ["Am", "2a", 0.492, 0.3389, 0.0989], ["Si", "2a", 0.0399, 0.1425, 0.892], ["O", "2a", 0.1535, 0.0114, 0.7499], ["O", "2a", 0.1694, 0.3274, 0.8461], ["O", "2a", 0.1766, 0.0829, 0.0719], ["O", "2a", 0.1799, 0.9139, 0.4132], ["O", "2a", 0.1846, 0.6682, 0.6766], ["O", "2a", 0.2623, 0.642, 0.1027], ["O", "2a", 0.2928, 0.3539, 0.3902]], "relaxed_in": "r²SCAN", "starting_structure": "a guess, made by putting other elements into another crystal's structure, with its cell estimated from like compounds, by learned potentials and a fit to DFT's volumes"}, "ground_state": {"method": "r²SCAN", "program": "dft", "energy_above_hull_meV_per_atom": 27}, "notes_on_the_results": {"notes": ["By their coarse meshes of k-points, the list's energies can be several meV off.", "The magnetic order is undecided, since the lowest states are too close to rank with confidence. One of them has opposed spins and no net moment, and the values are for another.", "This is the lowest state found from 18 collinear starts. The list's distances and energies, per Am, are from rougher runs with fewer k-points, on the structure relaxed from parallel spins. With the full k-points, and relaxed only where that promised a gain, the best other state lies 1.8 meV per Am higher. The list leaves out further states, from +2.6 up.", "The minority spin has a gap of 4.97 eV, with the Fermi level within 0.05 eV of its upper edge. r²SCAN puts the filled 5f levels of americium too high and the empty ones too low, which can close a gap, and then makes its magnetic order and spin polarisation unreliable. Such salts are usually insulators, so the real crystal may well have a gap.", "Spin–orbit coupling takes the ground state's density of states at the Fermi level from 0.06 to 0.27 per eV per atom."]}}